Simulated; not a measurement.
{"formula": "BiTa7O19", "space_group": "P-6c2", "property": "band gap", "method": {"name": "HSE06, without phonons or spin–orbit coupling, but for the values that name the coupling", "program": "dft"}, "notes": ["The change that spin–orbit coupling makes to the gap is from HSE06 made self-consistent with it."], "caution": "The crystal's structure or ground state is in some doubt; see the notes after the results.", "values": {"band_gap_eV": 4.45, "gap_type": "indirect", "valence_top_at": "K", "conduction_bottom_at": "M", "least_direct_gap_eV": 4.52, "least_direct_gap_at": "K", "band_gap_with_spin_orbit_eV": 4.06, "gap_type_with_spin_orbit": "direct, or nearly so", "least_direct_gap_with_spin_orbit_eV": 4.06}, "structure": {"cell": {"a": 6.226, "c": 20.055}, "sites": [["Bi", "2a", 0, 0, 0], ["Ta", "2c", "1/3", "2/3", 0], ["Ta", "12l", 0.0266, 0.3341, 0.1564], ["O", "4g", 0, 0, 0.134], ["O", "4h", "1/3", "2/3", 0.1669], ["O", "6k", 0.0437, 0.2922, 0.25], ["O", "12l", 0.0991, 0.3832, 0.0571], ["O", "12l", 0.4209, 0.0875, 0.6537]], "relaxed_in": "r²SCAN", "starting_structure": "a measured one from the Crystallography Open Database"}, "ground_state": {"method": "r²SCAN", "program": "dft", "energy_above_hull_meV_per_atom": 0, "band_gap_eV": 3.57, "band_gap_with_spin_orbit_eV": 3.26, "magnetic_order": "none"}, "notes_on_the_results": {"notes": ["The remaining notes are on the crystal's structure and ground state.", "The ground state's band edges weren't searched for again with spin–orbit coupling, so its gap with that may be too wide."], "on_the_method": {"known_error": "In our tests on 35 oxides of early transition metals to which it gave over 4 eV, HSE06's gap was always wider than the measured one, mostly an edge of absorption, by 1.0 eV on average."}}, "run_times": {"this_property": ["HSE06 single point with band energies, 2 runs (54 atoms, 9 k-points): 61 s (bands at 1 k-point) and 90 s (bands at 2 k-points) on 16 vCPUs (AMD EPYC).", "HSE06+SOC single point with band energies (54 atoms, 9 k-points, bands at 2 k-points): 23 min on 32 vCPUs (Intel Xeon).", "Together these used 13 vCPU-hours."]}}